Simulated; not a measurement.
{"formula": "ScTiPt2", "space_group": "Pmma", "property": "orbital make-up of the electronic states", "method": {"name": "r²SCAN, with Löwdin's projections of the states", "program": "our DFT code", "known_error": "In our tests on 61 crystals, our DFT code and VASP agreed within 0.05 eV on a centre and 1 point on a share nine times in ten, but another choice of orbitals often changes a share by 10 to 60% of itself, and typically moves a centre by 0.1 eV, or by 0.3 for an early metal's d and 0.7 for a metal's p."}, "notes": ["Our DFT code projects the states on free atoms' orbitals, made orthogonal by Löwdin's method, and our own script averages over energy, so counts and shares are approximate.", "A shell's centre is the mean energy of the middle 80% of its filled states, over all its element's atoms, and its marks are the means around their 10% and 90% points. Its count includes its share of the bonds, so a formally empty shell has one too.", "Energies are from the Fermi level, and states are counted down to −12 eV, or −17 for Sc 3d and Ti 3d. A shell may have gaps between its marks, so its centre is a mean and needn't be a level. Weight in a distant band can pull a mark far out, and the centre too.", "Densities of states are of both spins, and are converged to about 5%, except beside narrow peaks and in dips. Those at the Fermi level are averaged over about 0.1 eV, so beside a steep edge they take in its tail.", "The rest of the states lies in shells that aren't named, such as most elements' outer s, or in no orbital, as between the atoms. Most metals' empty p shells aren't projected on, so their neighbours' counts and shares take in part of that weight.", "The d shell of Sc is wide enough to take in part of the neighbours' states, so its weight in the filled states and at the Fermi level can be too high.", "These states are calculated without spin–orbit coupling, which would split Pt 5d."], "caution": "The crystal's structure or ground state is in some doubt; see the notes after the results.", "structure": {"cell": {"a": 6.879, "b": 2.893, "c": 6.653}, "sites": [["Sc", "2e", 0.25, 0, 0.0112], ["Ti", "2e", 0.25, 0, 0.4625], ["Pt", "4j", 0.0355, 0.5, 0.727]], "relaxed_in": "r²SCAN", "starting_structure": "a calculated one from the Alexandria database"}, "values": {"filled_shells": {"Sc 3d": {"electrons_per_atom": 1.8, "centre_eV": -2.62, "lower_mark_eV": -5.4, "upper_mark_eV": -0.4}, "Ti 3d": {"electrons_per_atom": 2.8, "centre_eV": -2.45, "lower_mark_eV": -5.5, "upper_mark_eV": -0.3}, "Pt 5d": {"electrons_per_atom": 8.9, "centre_eV": -4.03, "lower_mark_eV": -5.5, "upper_mark_eV": -2.4}}, "states_at_the_fermi_level_per_eV_per_atom": 0.58, "mean_states_per_eV_per_atom_in_ranges_from_the_fermi_level": {"−1.5 to 0 eV": 0.55, "−0.3 to 0 eV": 0.64, "0 to 0.3 eV": 0.62, "0 to 1.5 eV": 1.11}, "shares_at_the_fermi_level_percent": {"Ti 3d": 43, "Sc 3d": 23, "Pt 5d": 15, "the rest": 19}, "states_at_the_fermi_level_per_eV_per_atom_of_its_element": {"Sc 3d": 0.53, "Ti 3d": 1.0, "Pt 5d": 0.18}}, "ground_state": {"method": "r²SCAN", "program": "our DFT code", "energy_above_hull_meV_per_atom": 56, "magnetic_order": "antiferromagnetic", "kind_of_order_is_decided_in_this_method": false}, "notes_on_the_results": {"notes": ["Within 1.5 eV of the Fermi level the density of states, per eV and atom and averaged over about 0.1 eV, is highest (1.69) at +1.25 eV. Within 1.5 eV of the Fermi level it is lowest (0.28) at the lower end of that range.", "The remaining notes are on the crystal's structure and ground state.", "The magnetic order is undecided, since the lowest states are too close to rank with confidence. DFT often gives a metal weak moments that the real one lacks, so this one's may not be real."]}, "run_times": {"this_property": ["Our DFT code, r²SCAN single point with density of states (8 atoms, 360 k-points, 2,300-point k-mesh for the density of states, spin-polarised): 2.0 min on 16 vCPUs (AMD EPYC)."]}}